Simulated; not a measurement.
{"formula": "Sr2Br3Cl", "space_group": "C2/m", "property": "relaxed structure and formation energy", "method": {"name": "r²SCAN+rVV10", "program": "dft"}, "notes": ["The hull is built from a list of measured and predicted phases of these elements, in the same method. Most of those were relaxed by a learned potential and then loosely by DFT, which in a few left the potential's cell as it was.", "A label such as Sr1 counts that element's sites, in the structure's order.", "The formation energy is relative to fcc Sr (ferromagnetic in r²SCAN+rVV10, unlike the real metal; the moments lower that metal by about 8 meV per Sr atom), solid Br₂ and Cl₂ molecules.", "Our list of phases has no other structure of this formula, so none was compared.", "The gap of a halide in r²SCAN+rVV10 is typically 25 to 35% too narrow, by our tests."], "values": {"formation_energy_eV_per_atom": -2.522, "energy_above_hull_meV_per_atom": 46, "cohesive_energy_eV_per_atom": 4.13, "band_gap_eV": 5.09, "gap_is_direct": true, "least_direct_gap_eV": 5.09, "density_g_per_cm3": 3.69, "volume_Å3_per_atom": 33.77, "magnetic_order": "none", "dimensions_of_bonding": 3, "is_polar": false, "nearest_neighbours_Å": {"Sr–Cl": 2.95, "Sr–Br": 3.05}, "neighbours": {"Sr1": "2 Cl at 2.95 and 3.01 Å and 5 Br (2 at 3.05, 1 at 3.09 and 2 at 3.14 Å)", "Sr2": "2 Cl at 2.98 Å and 5 Br at 3.06 to 3.23 Å", "Br1": "3 Sr (2 at 3.06 and 1 at 3.09 Å)", "Br2": "4 Sr (1 at 3.09, 2 at 3.14 and 1 at 3.23 Å)", "Br3": "3 Sr (2 at 3.05 and 1 at 3.12 Å)", "Cl": "4 Sr (1 at 2.95, 2 at 2.98 and 1 at 3.01 Å)"}, "lowest_mixture_of_other_formulas": [{"formula": "SrBr2", "space_group": "P4/n", "share_of_atoms": 0.5, "formation_energy_eV_per_atom": -2.424, "structure_is_from": "the Materials Project"}, {"formula": "SrBrCl", "space_group": "Pnma", "share_of_atoms": 0.5, "formation_energy_eV_per_atom": -2.713, "structure_is_from": "our own calculations"}], "energy_above_that_mixture_meV_per_atom": 46}, "structure": {"cell": {"a": 17.098, "b": 4.693, "c": 10.982, "beta": 113.11}, "sites": [["Sr", "4i", 0.1133, 0, 0.4156], ["Sr", "4i", 0.3601, 0, 0.164], ["Br", "4i", 0.1643, 0, 0.0262], ["Br", "4i", 0.2887, 0, 0.3965], ["Br", "4i", 0.4461, 0, 0.7768], ["Cl", "4i", 0.0723, 0, 0.6581]], "relaxed_in": "r²SCAN+rVV10", "before_relaxation": {"source": "a calculated one from the Alexandria database", "space_group": "C2/m", "cell": {"a": 17.502, "b": 4.761, "c": 11.638, "beta": 115.11}, "sites": [["Sr", "4i", 0.1141, 0, 0.4256], ["Sr", "4i", 0.3579, 0, 0.1725], ["Br", "4i", 0.1639, 0, 0.0105], ["Br", "4i", 0.2832, 0, 0.392], ["Br", "4i", 0.4485, 0, 0.7583], ["Cl", "4i", 0.0748, 0, 0.6547]]}}, "notes_on_the_results": {"notes": ["DFT reaches this structure both by itself and after a learned potential has taken the relaxation's first steps. No distortion of lower symmetry was looked for, except any that an order of spins or orbitals brings, so the crystal may be unstable against one.", "Through its 5 Br and 2 Cl, Sr1 shares edges with 9 Sr, and a corner with 1 Sr. Through its 5 Br and 2 Cl, Sr2 shares edges with 8 Sr, and a corner with 1 Sr.", "No moments survive from a start with parallel spins.", "The band gap is direct, at Γ. The valence bands are as high at the zone-boundary point k = (0, 0, 0.5), to within 0.01 eV. Here k is in the reciprocal axes of the conventional cell."], "on_the_method": {"known_error": "On compounds with a large volume per atom in our tests, it missed measured formation enthalpies by 0.06 eV per atom and volumes by 1.7% on average. Its competing phases and elements may have used any of our builds. Put on one zero, their energies agreed within 0.13 meV per atom in nine of ten, but about one magnetic run in fifty ended in another state."}}, "run_times": {"relaxation_and_ground_state": ["The learned potential PET-MAD, first guess at the structure, which DFT may not use (12 atoms): 18 s on 4 vCPUs (Intel Xeon).", "r²SCAN+rVV10 single point, 2 runs (12 atoms, 24 k-points, spin-polarised): 7 s each on 4 vCPUs (AMD EPYC).", "r²SCAN+rVV10 single point (12 atoms, 108 k-points): 6 s on 16 vCPUs (AMD EPYC).", "r²SCAN+rVV10 relaxation, 3 runs (12 atoms): from 4 s (20 k-points, 2 steps) to 7 s (24 k-points, 5 steps) on 16 vCPUs (AMD EPYC), summing to 16 s.", "r²SCAN+rVV10 single point with band energies (12 atoms, 30 k-points, bands at 49 k-points): 8 s on 16 vCPUs (Intel Xeon).", "r²SCAN+rVV10 single point with band energies (12 atoms, 30 k-points, bands at 10 k-points): 6 s on 4 vCPUs (AMD EPYC).", "Together these used 11 vCPU-minutes."]}}